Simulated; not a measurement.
{"formula": "La4Bi2N", "space_group": "P2_1/m", "property": "magnetic ground state among collinear orders", "method": {"name": "r²SCAN+rVV10", "program": "dft", "known_error": "On metals with no moment on V to Ni or in an f shell in our tests, it told rightly whether a magnet has a net moment or is an antiferromagnet in 4 of 7, gave moments to 7 of 18 that have no magnetic order, and made weak magnets' moments several times too large. Its competing phases and elements may have used any of our builds. Put on one zero, their energies agreed within 0.13 meV per atom in nine of ten, but about one magnetic run in fifty ended in another state."}, "notes": ["The moments are spins alone, and a site's is that within a sphere whose radius is about 0.4 of its atom's shortest bond.", "A label such as La2 counts that element's sites, in the structure's order.", "The values with spin–orbit coupling rest on a further run, with no atom moved and the spins started along c. All the others leave it out.", "The polarisation is averaged over about 0.1 eV.", "r²SCAN+rVV10 can give a metal moments that are too large, or that the real one lacks, and can choose the wrong order."], "caution": "Some of these results are doubtful; see the notes after them.", "structure": {"cell": {"a": 7.075, "b": 6.864, "c": 9.576, "beta": 108.48}, "sites": [["La", "2e", 0.0822, 0.25, 0.3471], ["La", "2e", 0.1631, 0.25, 0.9561], ["La", "4f", 0.4858, 0.0123, 0.7152], ["Bi", "2e", 0.7144, 0.25, 0.0402], ["Bi", "2e", 0.8213, 0.25, 0.5872], ["N", "2e", 0.302, 0.25, 0.2095]], "relaxed_in": "r²SCAN+rVV10", "starting_structure": "a calculated one from the Alexandria database"}, "values": {"magnetic_order": "ferromagnetic", "kind_of_order_is_decided_in_this_method": false, "net_moment_μB_per_formula_unit": 0.53, "magnetisation_T": 0.028, "site_moments_μB": {"La2": 0.06, "La3": 0.03}, "spin_polarisation_at_fermi_level_percent": 18, "with_spin_orbit": {"net_spin_moment_μB_per_formula_unit": 0.48}, "without_it_on_the_same_k_points": {"net_spin_moment_μB_per_formula_unit": 0.46}, "list_of_orders": [{"order": "parallel spins", "energy_meV_per_magnetic_atom": 0}, {"order": "parallel spins with another filling of the orbitals", "energy_meV_per_magnetic_atom": 8.2}, {"order": "no moments", "energy_meV_per_magnetic_atom": 39}]}, "ground_state": {"method": "r²SCAN+rVV10", "program": "dft", "energy_above_hull_meV_per_atom": 73}, "notes_on_the_results": {"notes": ["A rougher run with slight opposed spins ended close enough in energy to parallel spins that those may not be the lowest, so the kind of order isn't decided.", "By their coarse meshes of k-points, the list's energies can be several meV off.", "This is the lowest state found from eight collinear starts. The list's distances and energies, per magnetic atom, are from rougher runs with fewer k-points, on the structure relaxed from parallel spins. With the two compared states relaxed and with the full k-points, the best other state lies 18.3 meV per magnetic atom higher. Most of the moment lies outside the spheres of the atoms that count as magnetic, so these energies aren't couplings between those atoms' spins. One rougher run, whose opposed spins are slight within the atomic spheres, ended 8.7 meV per magnetic atom above parallel spins, and isn't counted among the other states. So parallel spins may lead by less or not at all. The atoms that count as magnetic here are 3/4 of the La.", "It isn't a half-metal: the minority spin has a gap of 0.11 eV, but the Fermi level lies 0.23 eV above it."]}}